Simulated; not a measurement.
{"formula": "KCu2Br2Cl", "space_group": "Cmcm", "property": "refractive index and optical absorption", "method": {"name": "r²SCAN+rVV10 by independent particles, moved to HSE06's gap, without excitons, local fields, phonons or spin–orbit coupling", "program": "dft", "known_error": "In our tests on 54 crystals with direct gaps over 1.2 eV, it missed the refractive index measured below the gap by 3% on average, while Abbe numbers were about a quarter too high, and absorption near the edge was often only half the measured."}, "notes": ["The onsets share the error of HSE06's gap. In our tests on 80 compounds of Cu or Ag, HSE06 missed the measured gap by 0.35 eV on average, and was usually too narrow.", "The remaining notes are on the crystal's structure and ground state.", "r²SCAN binds monovalent Cu in halides too weakly against divalent Cu and the metal, by 0.3 to 0.5 eV for each Cu atom in our tests against measurement. So it makes the real CuCl, CuBr and CuI unstable, and halides with less Cu too stable.", "r²SCAN+rVV10 puts Cu's and Ag's filled d levels too high, so such a compound's gap is typically 1 to 2 eV too narrow, and can close."], "structure": {"cell": {"a": 9.638, "b": 12.369, "c": 5.042}, "sites": [["K", "4c", 0, 0.2173, 0.25], ["Cu", "8e", 0.3265, 0, 0], ["Br", "8g", 0.2043, 0.8647, 0.25], ["Cl", "4c", 0, 0.6035, 0.25]], "relaxed_in": "r²SCAN+rVV10", "starting_structure": "a calculated one from the Alexandria database"}, "values": {"refractive_index_at_long_wavelengths": 1.85, "electronic_permittivity": 3.42, "refractive_index_at_589_nm": 1.89, "refractive_index_at_589_nm_by_polarisation": {"along a": 1.88, "along b": 1.89, "along c": 1.9}, "birefringence_at_long_wavelengths": 0.022, "birefringence_at_589_nm": 0.022, "abbe_number": 28, "onset_of_direct_absorption_at_1_per_μm_eV": 3.78, "onset_above_band_gap_eV": 0.24, "onset_of_direct_absorption_at_10_per_μm_eV": 5.0, "direct_absorption_at_589_nm_per_μm": 0, "efficiency_of_an_ideal_solar_cell_0.5_μm_thick_by_direct_absorption_percent": 0.5}, "ground_state": {"method": "r²SCAN+rVV10", "program": "dft", "energy_above_hull_meV_per_atom": 37, "magnetic_order": "none"}, "notes_on_the_results": {"notes": ["Every transition is moved up by 1.37 eV, which makes the least direct gap 3.54 eV, as in HSE06. That is also its band gap.", "The transition across r²SCAN+rVV10's least direct gap, at Γ, is weak: its Kane energy 2|p|²/m is 0.32 eV, as a mean over polarisations (0.00 along a, 0.00 along b and 0.95 along c). The first transition at that point whose mean Kane energy is 1 eV or more lies 3.03 eV higher.", "Some polarisation reaches 1 per μm at 3.59 eV, and at 4.02 eV all of them do, a spread of 0.43 eV. By axis, it is first reached at 3.78 eV along a, 4.02 eV along b and 3.59 eV along c.", "Up to 11 eV, the mean ε₂, smoothed by 0.1 eV, has peaks of 1.9 at 5.6 eV, 2.3 at 7.0 eV and 5.4 at 9.5 eV."]}, "run_times": {"this_property": ["HSE06 single point with band energies (12 atoms, 45 k-points, bands at 5 k-points): 48 s on 16 vCPUs (Intel Xeon).", "r²SCAN+rVV10 single point with independent-particle optics (12 atoms, 54 k-points, 123 bands, k·p interpolation between the k-points): 1.7 min on 4 vCPUs (Intel Xeon).", "r²SCAN+rVV10 single point with independent-particle optics (12 atoms, 54 k-points, 1 k-point for the optics, 22 empty bands): 47 s on 4 vCPUs (Intel Xeon).", "Together these used 23 vCPU-minutes."]}}